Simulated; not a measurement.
{"formula": "La5AgGa2", "space_group": "I4/mcm", "property": "electric field gradients and quadrupole couplings", "method": {"name": "r²SCAN", "program": "dft", "known_error": "In our tests on 74 crystals, none a known magnet or with a U, 83 quadrupole couplings lay typically 10% from the measured ones, but small ones can be far off, and in four salts with nearly degenerate d orbitals Fe's Mössbauer splittings were mostly 1.6 to 3 times too large."}, "notes": ["The gradients are for atoms at rest. Vzz is the tensor's principal value of largest size. A coupling is the size of eQVzz/h, for the isotope's tabulated quadrupole moment Q (Stone, IAEA, INDC(NDS)-0833, 2021). A site's number counts its element's sites in the structure's order.", "The gradients are those of the magnetic state, whose order, uneven filling of the orbitals or slight distortion can give a site a gradient or an asymmetry that the structure's symmetry forbids. Where it makes a site's atoms differ, the largest is given. An NQR line leaves out the hyperfine field of that order, which would split it."], "caution": "Some of these results are doubtful; see the notes after them.", "structure": {"cell": {"a": 7.912, "c": 15.572}, "sites": [["La", "4c", 0, 0, 0], ["La", "16l", 0.1739, 0.6739, 0.147], ["Ag", "4a", 0, 0, 0.25], ["Ga", "8h", 0.3855, 0.8855, 0]], "relaxed_in": "r²SCAN", "starting_structure": "a calculated one from the Alexandria database"}, "values": {"sites": {"La1": {"Vzz_1e21_V_per_m2": 13.7, "asymmetry": 0.0, "isotope": "139La", "quadrupole_coupling_size_MHz": 68.2, "highest_NQR_line_MHz": 14.6}, "La2": {"Vzz_1e21_V_per_m2": 2.55, "asymmetry": 0.14, "isotope": "139La", "quadrupole_coupling_size_MHz": 12.7, "highest_NQR_line_MHz": 2.71}, "Ag": {"Vzz_1e21_V_per_m2": -4.05, "asymmetry": 0.0}, "Ga": {"Vzz_1e21_V_per_m2": 1.49, "asymmetry": 0.29, "Vzz_axis": "at right angles to c (towards a neighbouring Ga)", "isotope": "69Ga", "quadrupole_coupling_size_MHz": 6.14, "highest_NQR_line_MHz": 3.11}}}, "ground_state": {"method": "r²SCAN", "program": "dft", "energy_above_hull_meV_per_atom": 41, "magnetic_order": "ferromagnetic", "kind_of_order_is_decided_in_this_method": false}, "notes_on_the_results": {"notes": ["By Löwdin's projections, Ga's p orbital along the axis of Vzz holds 0.74 electrons, and the two across it 0.81 each on average. These counts move charge from anions to cations, so they compare only between sites with like neighbours, and to about 0.03 electron. In our tests an imbalance of under 0.2 electron followed the gradient poorly.", "At La1, La2 and Ag, a coarser mesh of k-points may change the gradient by up to a quarter, or by 0.04 × 10²¹ V/m² where it is small.", "The remaining notes are on the crystal's structure and ground state.", "Started from a learned potential's guess instead, DFT relaxes the crystal into another form, with space group I4/mcm and 29.42 Å³ per atom, which is 45 meV per atom lower, and which the energy above the hull doesn't count.", "The magnetic order is undecided, since a rougher run with opposed spins, which are slight within the atomic spheres, ended near or below parallel spins and wasn't followed up. DFT often gives a metal weak moments that the real one lacks, so this one's may not be real."]}, "run_times": {"this_property": ["r²SCAN single point with electric field gradients, 2 runs (16 atoms, spin-polarised): 53 s (200 k-points) and 74 s (392 k-points) on 16 vCPUs (AMD EPYC).", "r²SCAN single point (16 atoms, 200 k-points, spin-polarised): 67 s on 16 vCPUs (AMD EPYC).", "Together these used 52 vCPU-minutes."]}}